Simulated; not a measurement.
{"formula": "ScPO4", "space_group": "I4_1/amd", "property": "Seebeck coefficient against doping and temperature", "of": {"carriers": "electrons"}, "method": {"name": "Boltzmann equation at a constant relaxation time, on HSE06's bands with spin–orbit coupling, as our own script fitted them to its levels and r²SCAN's", "program": "The DFT code and BoltzTraP2 26.3.1", "known_error": "In our only tests with gaps over 1 eV in r²SCAN, on three oxides and TiCoSb, whose gaps reach 2.2 eV, it fell short of all 14 measured coefficients, typically by a third."}, "notes": ["BoltzTraP2 interpolated the bands from 121 k-points that symmetry leaves distinct, and misses further points near the edges by about 1 meV.", "Each mass is that of one parabolic band with as many electrons and the same conductivity or Seebeck coefficient.", "The values without an axis are for grains of all orientations side by side.", "While one sign of carrier conducts, the coefficient depends on how the relaxation time changes with energy, and not on its length. The second set of values has scattering in proportion to the density of states, which in doped crystals missed measurements by more, nearly always falling short, and sometimes had the wrong sign.", "Doping only moves the Fermi level in the static crystal's bands, which is crude at 10²¹ per cm³. Phonon drag and polarons are left out, and whether the crystal can be so doped or so heated isn't calculated.", "The remaining notes are on the crystal's structure and ground state.", "The gap in r²SCAN is typically 20 to 30% too narrow, by our tests."], "caution": "Some of these results are doubtful; see the notes after them.", "structure": {"origin_choice": 2, "cell": {"a": 6.591, "c": 5.793}, "sites": [["Sc", "4a", 0, 0.75, 0.125], ["P", "4b", 0, 0.25, 0.375], ["O", "16h", 0, 0.0698, 0.2065]], "relaxed_in": "r²SCAN", "starting_structure": "a measured one from the Crystallography Open Database"}, "values": {"net_doping_per_cm3": [1e+18, 1e+19, 1e+20, 1e+21], "seebeck_coefficient_microvolt_per_K": {"300 K": [-802, -604, -406, -207], "600 K": [-851, -653, -454, -255], "900 K": [-873, -675, -476, -276]}, "seebeck_coefficient_with_scattering_by_density_of_states_microvolt_per_K": {"300 K": [-782, -584, -386, -191], "600 K": [-834, -636, -437, -238], "900 K": [-866, -667, -469, -270]}, "seebeck_coefficient_by_axis_microvolt_per_K": {"a": {"300 K": [-803, -604, -406, -207], "600 K": [-850, -652, -453, -254], "900 K": [-871, -673, -474, -275]}, "c": {"300 K": [-801, -603, -405, -210], "600 K": [-864, -666, -468, -270], "900 K": [-891, -693, -494, -296]}}, "conductivity_over_relaxation_time_1e18_per_ohm_m_s": {"300 K": [0.0086, 0.086, 0.86, 8.5], "600 K": [0.0075, 0.075, 0.75, 7.3], "900 K": [0.0062, 0.062, 0.62, 6.1]}, "conductivity_over_relaxation_time_by_axis_1e18_per_ohm_m_s": {"a": {"300 K": [0.012, 0.12, 1.2, 12], "600 K": [0.01, 0.1, 1.0, 10], "900 K": [0.0086, 0.086, 0.86, 8.4]}, "c": {"300 K": [0.0018, 0.018, 0.18, 1.8], "600 K": [0.0017, 0.017, 0.17, 1.6], "900 K": [0.0015, 0.015, 0.15, 1.5]}}, "fermi_level_above_the_conduction_band_bottom_eV": {"300 K": [-0.18, -0.12, -0.06, 0.0], "600 K": [-0.41, -0.29, -0.17, -0.05], "900 K": [-0.66, -0.48, -0.3, -0.11]}, "conductivity_mass_in_electron_masses": {"300 K": [3.3, 3.3, 3.3, 3.3], "600 K": [3.8, 3.8, 3.8, 3.8], "900 K": [4.5, 4.5, 4.5, 4.6]}, "seebeck_mass_in_electron_masses": {"300 K": [11, 11, 11, 10], "600 K": [8.0, 8.0, 7.9, 7.6], "900 K": [6.3, 6.3, 6.3, 6.1]}, "highest_power_factor_over_relaxation_time_1e10_W_per_m_K2_s": {"300 K": 37, "600 K": 48, "900 K": 46}, "doping_at_that_power_factor_per_cm3": {"300 K": 1e+21, "600 K": 1e+21, "900 K": 1e+21}, "seebeck_coefficient_at_that_power_factor_microvolt_per_K": {"300 K": -207, "600 K": -255, "900 K": -276}, "gap_of_these_bands_eV": 6.69}, "ground_state": {"method": "r²SCAN", "program": "dft", "energy_above_hull_meV_per_atom": 0, "magnetic_order": "none"}, "notes_on_the_results": {"notes": ["The bands are r²SCAN's, corrected by a fit to HSE06's own levels at 57 k-points. Near the edges the fit misses a point that is left out of it by about 5 meV, on average.", "The bands have a gap of 6.69 eV, against a gap of 5.19 eV in r²SCAN with spin–orbit coupling.", "Within 0.3 eV of their bottom, the conduction bands have minima at a point near k = (0.42, 0.42, 0) (one valley) and at the zone-boundary point k = (0.5, 0.5, 0) (2 valleys, 0.01 eV higher). Here k is in the reciprocal axes of the conventional cell. Valleys with a barrier of under 15 meV between them count as one.", "The highest power factor is sought among the dopings of 10¹⁷ to 10²¹ per cm³ that give the coefficient the carriers' own sign, and leave the Fermi level within 0.5 eV of the gap. At 300, 600 and 900 K it is still rising at one of those limits."]}, "run_times": {"this_property": ["r²SCAN+SOC single point with band energies, 2 runs (12 atoms, 72 k-points): 10 s (bands at 40 k-points) and 26 s (bands at 102 k-points) on 16 vCPUs (AMD EPYC).", "r²SCAN+SOC single point with band energies, 3 runs (12 atoms, 72 k-points): from 10 s (bands at 9 k-points) to 18 s (bands at 10 k-points) on 4 vCPUs (AMD EPYC), summing to 38 s.", "Gaussian-process model of a hybrid's correction to the bands, 3 runs: 1 to 2 s each on 4 vCPUs (AMD EPYC), summing to 5 s.", "HSE06+SOC single point with band energies, 2 runs (12 atoms, 32 k-points, light settings): 53 s (bands at 20 k-points) and 74 s (bands at 28 k-points) on 16 vCPUs (AMD EPYC).", "BoltzTraP2, band interpolation and Boltzmann transport (12 atoms, 14 bands, 121 irreducible k-points): 10 s on 4 vCPUs (AMD EPYC).", "BoltzTraP2, band interpolation and search for valleys (12 atoms, 14 bands, 121 irreducible k-points): 3 s on 4 vCPUs (AMD EPYC).", "Together these used 47 vCPU-minutes."]}}